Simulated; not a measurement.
{"formula": "BaSnO3", "space_group": "Pm-3m", "property": "phonon spectrum", "method": {"name": "harmonic phonons by finite displacements in r²SCAN", "program": "The DFT code for the forces and phonopy 4.13 for the interpolation, with our own scripts for the force constants and sums", "known_error": "In our tests of r²SCAN on insulators without moments, the highest optical frequency at Γ, without any longitudinal shift, was typically 1.3% from the measured one (91 crystals) and the entropy at 298 K 1.2% (62), with nine in ten within about 6 and 4%, but one soft polar mode was 30% too low."}, "notes": ["The force constants are from frozen waves at 10 distinct wavevectors, on a superlattice that is at least 16 Å across.", "The LO–TO splitting is from Born charges and ε∞ found by perturbation theory with r²SCAN.", "The optical frequencies at Γ are without the shift of the longitudinal modes.", "The sums over the modes are given whether or not the crystal survives to each temperature, and leave out anharmonicity and thermal expansion.", "An instability between the calculated wavevectors could be missed, as could a weak one to a uniform strain.", "The Debye temperature is that of a Debye spectrum with the same mean frequency, and can lie far from the usual one, which rests on the sound waves.", "The dispersion's lines are in the reciprocal axes of the conventional cell, and run from Γ up to the wave that doubles the primitive cell. A point with * is interpolated, which is least sure for the lowest branches, and can make a real mode imaginary. At ζ = 0 the longitudinal modes have their shift for that direction.", "The values leave out spin–orbit coupling.", "The remaining notes are on the crystal's structure and ground state.", "The gap of an oxide of Zn, Cd, In or tetravalent Sn in r²SCAN is often half the real one."], "values": {"has_imaginary_modes": false, "highest_frequency_cm-1": 754, "optical_frequencies_at_gamma_cm-1": [132, 132, 132, 230, 230, 230, 247, 247, 247, 615, 615, 615], "highest_longitudinal_frequency_at_gamma_cm-1": 710, "frequencies_at_zone_boundary_cm-1": {"R": [77, 77, 77, 117, 117, 117, 271, 271, 271, 345, 345, 345, 468, 468, 754], "M": [93, 104, 104, 116, 159, 223, 223, 273, 273, 318, 318, 397, 471, 621, 732], "X": [96, 96, 129, 129, 144, 221, 255, 255, 257, 257, 264, 417, 618, 618, 687]}, "dispersion_cm-1": {"(ζ, 0, 0)": {"ζ = 0": [0, 0, 0, 132, 132, 148, 230, 230, 230, 247, 247, 390, 615, 615, 710], "ζ = 1/8*": [37, 37, 62, 132, 132, 159, 234, 234, 236, 249, 249, 394, 616, 616, 707], "ζ = 1/4": [68, 68, 108, 132, 132, 185, 242, 242, 248, 253, 253, 403, 617, 617, 700], "ζ = 3/8*": [88, 88, 130, 130, 135, 211, 251, 251, 256, 256, 259, 413, 618, 618, 691], "ζ = 1/2": [96, 96, 129, 129, 144, 221, 255, 255, 257, 257, 264, 417, 618, 618, 687]}, "(ζ, ζ, 0)": {"ζ = 0": [0, 0, 0, 132, 132, 148, 230, 230, 230, 247, 247, 390, 615, 615, 710], "ζ = 1/8*": [49, 52, 85, 132, 145, 152, 224, 237, 250, 250, 254, 397, 602, 616, 715], "ζ = 1/4": [83, 85, 119, 139, 164, 183, 207, 253, 259, 278, 284, 404, 561, 618, 722], "ζ = 3/8*": [94, 99, 111, 143, 153, 213, 217, 268, 269, 306, 308, 401, 504, 620, 729], "ζ = 1/2": [93, 104, 104, 116, 159, 223, 223, 273, 273, 318, 318, 397, 471, 621, 732]}, "(ζ, ζ, ζ)": {"ζ = 0": [0, 0, 0, 132, 132, 148, 230, 230, 230, 247, 247, 390, 615, 615, 710], "ζ = 1/8*": [59, 59, 101, 145, 145, 147, 216, 242, 242, 264, 264, 399, 602, 602, 722], "ζ = 1/4": [95, 95, 108, 162, 162, 176, 207, 247, 247, 308, 308, 395, 561, 561, 740], "ζ = 3/8*": [108, 112, 112, 116, 131, 131, 256, 262, 262, 337, 337, 365, 502, 502, 751], "ζ = 1/2": [77, 77, 77, 117, 117, 117, 271, 271, 271, 345, 345, 345, 468, 468, 754]}}, "density_of_states": {"bin_width_cm-1": 40, "percent_of_modes": [0, 2, 18, 10, 9, 7, 17, 7, 3, 3, 3, 1, 2, 2, 3, 5, 0, 2, 5]}, "mean_frequency_cm-1": 291, "mean_frequency_by_element_cm-1": {"Ba": 111, "Sn": 219, "O": 376}, "debye_temperature_of_the_mean_frequency_K": 559, "widest_gap_cm-1": 66, "branch_groups": [{"branches": 12, "range_cm-1": [0, 417], "kinetic_energy_percent": {"O": 51, "Ba": 25, "Sn": 24}}, {"branches": 2, "range_cm-1": [468, 621], "kinetic_energy_percent": {"O": 97}}, {"branches": 1, "range_cm-1": [687, 754], "kinetic_energy_percent": {"O": 97}}], "zero_point_energy_meV_per_atom": 54.2, "vibrational_free_energy_meV_per_atom": {"50 K": 54, "100 K": 52, "200 K": 40, "298 K": 19, "600 K": -83, "1000 K": -275}, "vibrational_entropy_J_per_K_mol_atoms": {"50 K": 1.6, "100 K": 6.6, "200 K": 16.4, "298 K": 24.0, "600 K": 39.7, "1000 K": 52.0}, "isochoric_heat_capacity_J_per_K_mol_atoms": {"50 K": 4.1, "100 K": 10.6, "200 K": 17.5, "298 K": 20.6, "600 K": 23.6, "1000 K": 24.4}, "isochoric_specific_heat_at_298_K_J_per_g_K": 0.339, "mean_on_site_force_constant_N_per_m": {"Ba": 113, "Sn": 406, "O": 167}, "rms_displacement_along_one_axis_at_298_K_Å": {"Ba": 0.073, "Sn": 0.05, "O": 0.09}, "rms_displacement_along_one_axis_at_0_K_Å": {"Ba": 0.035, "Sn": 0.028, "O": 0.061}}, "measured": ["Measured: Debye temperature 497 K (single crystal, calorimetric, flux-grown, undoped).", "Measured: Debye temperature 522 K (ceramic, from elastic constants, 95% dense, ultrasonic pulse-echo).", "Measured: Debye temperature 522 K (polycrystal, 95% dense, from elastic constants, ultrasonic pulse-echo sound speeds).", "Measured: highest zone-centre phonon 723 cm⁻¹ (cubic perovskite, single crystal, LO3 mode, flux-grown, far-IR spectroscopy)."], "structure": {"cell": {"a": 4.131}, "sites": [["Ba", "1a", 0, 0, 0], ["Sn", "1b", 0.5, 0.5, 0.5], ["O", "3c", 0, 0.5, 0.5]], "relaxed_in": "r²SCAN", "starting_structure": "a calculated one from the Open Quantum Materials Database"}, "ground_state": {"method": "r²SCAN", "program": "dft", "energy_above_hull_meV_per_atom": 0, "magnetic_order": "none"}, "notes_on_the_results": {"notes": ["The zone's boundary is listed only where a wave doubles the cell. The softest mode there has 100% of its kinetic energy on O. O moves furthest.", "The remaining notes are on the crystal's structure and ground state.", "The crystal's relaxation began in space group I4/mcm with 10 atoms in the primitive cell, and ended within 0.03 Å of the higher symmetry of space group Pm-3m."]}, "run_times": {"this_property": ["r²SCAN single point, 5 runs (5 atoms, 8×8×8 k-mesh): 6 to 18 s each on 4 vCPUs (AMD EPYC), summing to 72 s.", "r²SCAN single point, 21 runs: from 8 s to 22 s (both of those: 10 atoms, 256 k-points) on 16 vCPUs, summing to 5.3 min.", "r²SCAN DFPT permittivity and Born charges with their ground state (5 atoms, 256 k-points, further k-points of its own for the field's response): 16 s on 4 vCPUs (AMD EPYC).", "phonopy, phonon spectrum and thermal properties from given force constants (5 atoms): 2 s on 4 vCPUs (AMD EPYC).", "phonopy, phonon density of states from given force constants (5 atoms): 2 s on 4 vCPUs (AMD EPYC).", "phonopy, phonon dispersion from given force constants (5 atoms): 2 s on 4 vCPUs (AMD EPYC).", "Together these used 91 vCPU-minutes."]}}